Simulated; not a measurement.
{"formula": "NbNiB2", "space_group": "Pnma", "property": "surface energy and work function", "of": {"face": "(1 0 1)", "termination": "2 Ni, with 2 B at 0.22 Å beneath it as cut"}, "method": {"name": "r²SCAN on a slab", "program": "dft", "known_error": "In our r²SCAN tests, work functions were 0.2 eV too low on average and up to 0.7 (37 faces of 16 crystals), and five elements' mean surface energies within 21% of measurement; compounds' are untested."}, "notes": ["The slab has no spin, so any moment that Ni would take up at the face is left out.", "The surface stress is rough: in our test on one face of a metal, it went from 0.8 to 1.9 N/m with the mesh and the thickness.", "The cut breaks 25.3 Ni–B (2.01 to 2.14 Å), 19.0 Nb–B (2.46 to 2.54 Å), 19.0 Nb–Ni (2.71 to 2.99 Å) and 12.6 Ni–Ni (2.44 Å) bonds per nm², for the two new faces together.", "The slab is bare and stoichiometric. A learned potential (PET-OMat) chose its cut and starting positions, from which r²SCAN relaxed it. A reconstruction may have been missed, and no other thickness was tried."], "structure": {"cell": {"a": 5.997, "b": 3.125, "c": 8.159}, "sites": [["Nb", "4c", 0.1321, 0.25, 0.1326], ["Ni", "4c", 0.4997, 0.25, 0.885], ["B", "4c", 0.1724, 0.25, 0.8314], ["B", "4c", 0.2391, 0.25, 0.4233]], "relaxed_in": "r²SCAN", "starting_structure": "a calculated one from the Materials Project", "slab": {"atoms": 48, "thickness_A": 14.5, "surface_cell": {"a": 3.13, "b": 10.13, "gamma": 90.0}}}, "values": {"surface_energy_J_per_m2": 3.08, "work_function_eV": 4.42, "tensile_surface_stress_averaged_over_directions_N_per_m": 3.0, "outer_atoms_move_out_from_slab_middle_A": {"Ni": -0.07}}, "ground_state": {"method": "r²SCAN", "program": "dft", "energy_above_hull_meV_per_atom": 0, "magnetic_order": "none"}, "run_times": {"this_property": ["The learned potential PET-OMat, first guess at the structure, which DFT may not use (16 atoms): 12 s on 4 vCPUs (AMD EPYC).", "The learned potential PET-OMat, screening and relaxations of candidate slabs, 4 runs (at most 112 atoms): from 39 s (1 face) to 2.2 min (13 faces) on 16 vCPUs, summing to 5.5 min.", "r²SCAN relaxation in a fixed cell, 4 runs (cell with vacuum): from 40 s (32 atoms, 84 k-points, 5 steps) to 67 s (64 atoms, 36 k-points, 7 steps) on 16 vCPUs (AMD EPYC), summing to 3.4 min.", "r²SCAN single point, 8 runs: from 16 s (16 atoms, 1,440 k-points) to 74 s (64 atoms, 72 k-points, cell with vacuum) on 16 vCPUs, summing to 5.8 min.", "Together these used 3.9 vCPU-hours.", "These runs were for 4 cuts of its faces together."]}}